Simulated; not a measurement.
{"step": "RuH2(PF3)3* → RuH(PF3)3* + H*", "face": "RuAl(100)", "about": "Part of a network of reactions for the thermal atomic layer deposition of RuAl on itself. The slab was cut from the crystal at rev-vdW-DF2's lattice (a = 2.993 Å), and is 8.8 Å thick, with its lowest 57% of atoms held and Al outermost. In rev-vdW-DF2 it had the lowest surface energy of 8 endings of 5 low-index faces that aren't polar, each in its smallest cell, at chemical potentials midway between those of the film's equilibria with its two neighbouring solids. In rev-vdW-DF2's tests of this slab with Cl, CO and an adatom, a finer k-mesh than the energies' moved an energy of adsorption by up to 0.02 eV (0.9%), a wider cell (where the site was the same) by 0.02 eV (0.9%), and more held layers by 0.02 eV (1.2%), where the percentages are of those energies' mean size.", "method": "Plane-wave PAW DFT in our DFT code. rev-vdW-DF2 made the structures and vibrations, from starts that learned potentials proposed, and r²SCAN+rVV10, optB88-vdW and RPBE are single points on those structures. optB88-vdW is close kin to rev-vdW-DF2, so their agreement shows little, and RPBE has no dispersion, so it binds large fragments too weakly. A star marks what is adsorbed. Each fragment is alone in its cell on a clean face, where a film that grows is crowded and rough. Energies are electronic, with no zero-point energy unless they say so. The slab is Al72Ru54, with its lowest 72 atoms held, in a cell of 1.61 nm² by 27.5 Å, with a dipole correction. Its k-mesh is 2×2 shifted for structures and 3×3 for energies, which are extrapolated from a Gaussian smearing of 0.2 eV. Each energy had a search for lower electronic states. rev-vdW-DF2's also tested for a magnet, and the other methods have spin only where it found one. Wavenumbers are with the slab held still, so by the reduced mass the stretch of a bond to one of its atoms is too low, by up to about half where that atom is much the lighter. Reactants and products are each at their lowest found, and apart, from runs that aren't among those timed here. Atoms count as bonded within 1.22 times the sum of their covalent radii plus 0.1 Å, and hollows of different stacking aren't told apart.", "search": "The learned potential PET-MAD began 18 scans and 40 guesses with the bonds half made, and refined the lowest, which it also tried at 24 other places. Another learned potential climbed from 32 copies of the lowest tops. DFT tried 3 of the lowest paths, and a lower one may exist. Moves between sites and conformers are taken to be faster than the step. One calculator jumped between all these structures, which is the likely cause of any warning on its trajectory's energy.", "known_errors": ["Against 15 barriers of small molecules on Ru, Rh, Ir and NiAl, derived from measurements (three are those of functionals that match molecular beams, one of them RPBE), the mean absolute error was 0.41 eV (46% of the mean size) in rev-vdW-DF2, 0.50 (55%) in r²SCAN+rVV10, 0.35 (39%) in optB88-vdW and 0.16 (18%) in RPBE. On average rev-vdW-DF2 put the 7 from the gas 0.56 eV (77%) too low, the 5 splittings on the surface 0.29 eV (31%) too low and the 3 recombinations 0.28 eV (22%) too high. In rev-vdW-DF2, 29 differences between them of over 0.2 eV (0.87 on average) were 58% off, and 86% had the right sign. So rev-vdW-DF2 missed our pass mark (0.2 eV and 25%, with differences under 50% off and 85% right in sign). RPBE met it. Trends between faces are barely tested. No measured case had a halogen, a precursor or a large ligand, or was on Mo or a silicide.", "In all 26 whole reactions that were checked against tabulated enthalpies (of metal halides, carbonyls and RuO₄), all four methods put the way from the gaseous precursor to the film too far uphill, by a mean 1.6 to 1.9 eV a molecule (47% to 57% of the mean size). Their spread doesn't show this error, and how it's shared among the steps is unknown.", "A random 162 steps were searched again on PET-MAD alone, about three times as hard and from another seed. In rev-vdW-DF2 its top was over 0.1 eV lower (about 14% of a typical barrier) in 24, and that much higher in 11. Only 10 of the lower ones were converged saddles that lead to the products, and those were at most 0.5 eV lower.", "As a test of the program alone, VASP made r²SCAN+rVV10 single points on the same structures for 1099 steps of smaller fragments without spin. Its barriers differed from our DFT code's by a mean 0.004 eV (0.6% of their mean size), and by at most 0.03."], "outcome": "The top is a saddle that was converged on DFT's forces, with a negative curvature along its mode. DFT relaxations from its two sides gave the structures before and after it. Those could stop at 0.05 eV/Å, so either may be a shelf and no true minimum.", "top_above_the_reactants_eV": {"r²SCAN+rVV10": 0.16, "optB88-vdW": 0.18, "RPBE": 0.25}, "reaction_energy_eV": {"rev-vdW-DF2": -0.89, "r²SCAN+rVV10": -0.97, "optB88-vdW": -0.87, "RPBE": -0.76, "range": "0.21 eV, 24% of their mean size (0.10 eV without RPBE)", "signs": "agree"}, "rates": {"about": "By transition-state theory, at kT/h over the highest in free energy of the top and the two sides, with no tunnelling, diffusion or count of equivalent paths. Where two fragments meet, a constant is per site, and is to be multiplied by both coverages. The adsorbate's atoms vibrate harmonically on a rigid slab, with imaginary modes and those under 50 cm⁻¹ raised to that, which understates the entropy of what is loosely bound.", "°C": [200, 300, 400], "forward": {"rev-vdW-DF2_zero_point_change_to_the_top_eV": -0.04, "rev-vdW-DF2_prefactor_over_the_top_at_300_°C_per_s": "4.2e+12", "log10_rate_constant_per_s": {"rev-vdW-DF2": [11.2, 11.5, 11.7], "r²SCAN+rVV10": [11.3, 11.5, 11.7], "optB88-vdW": [11.1, 11.4, 11.6], "RPBE": [10.4, 10.8, 11.1], "range": [0.9, 0.7, 0.6], "range_without_RPBE": [0.2, 0.1, 0.1]}}, "backward": {"rev-vdW-DF2_zero_point_change_to_the_top_eV": -0.06, "rev-vdW-DF2_prefactor_over_the_top_at_300_°C_per_s": "1.7e+13", "log10_rate_constant_per_s": {"rev-vdW-DF2": [2.5, 4.4, 5.8], "r²SCAN+rVV10": [1.6, 3.7, 5.2], "optB88-vdW": [2.6, 4.5, 5.9], "RPBE": [3.0, 4.9, 6.1], "range": [1.4, 1.2, 0.9], "range_without_RPBE": [1.0, 0.8, 0.7]}}}, "in_rev-vdW-DF2": {"apart": {"RuH2(PF3)3*": "Ru to 1 Al; H to 1 Al (×2)", "RuH(PF3)3*": "Ru to 4 Al; P to 1 Al; H to 1 Al", "H*": "H to 1 Al"}, "along_the_path": {"before": {"eV_against_the_top_on_the_structures_mesh": -0.1, "parting_Ru1–H14_Å": 1.77, "bonded": "Ru to 3 Al; H to 1 Al (×2)"}, "top": {"eV_against_the_top_on_the_structures_mesh": 0.0, "parting_Ru1–H14_Å": 2.21, "bonded": "Ru to 2 Al; P to 1 Al; H to 1 Al (×2)"}, "after": {"eV_against_the_top_on_the_structures_mesh": -0.36, "parting_Ru1–H14_Å": 3.24, "bonded": "Ru to 3 Al; H to 1 Al (×2)"}}, "at_the_top": {"bonds_to_the_slab_Å": {"Ru1–Al(s)": [2.84, 2.97], "P3–Al(s)": [2.91], "H14–Al(s)": [1.67], "H15–Al(s)": [1.85]}, "own_bonds_Å": {"Ru1–P3": 2.18, "F2–P3": 1.6, "P3–F4": 1.62, "P3–F5": 1.6, "Ru1–P7": 2.23, "F6–P7": 1.59, "P7–F8": 1.59, "P7–F9": 1.58, "Ru1–P11": 2.22, "F10–P11": 1.59, "P11–F12": 1.58, "P11–F13": 1.58, "Ru1–H15": 1.72}, "bader_charge_e": -1.72, "bader_charges_e": {"Ru1": -0.11, "F2": -0.82, "P3": 2.13, "F4": -0.83, "F5": -0.79, "F6": -0.81, "P7": 2.25, "F8": -0.82, "F9": -0.79, "F10": -0.8, "P11": 2.39, "F12": -0.79, "F13": -0.79}, "work_function_eV": {"clean": 3.39, "with_it": 4.34}, "wavenumbers_cm-1": "330i 21 25 31 35 49 56 61 66 69 77 84 106 172 181 198 203 207 219 266 280 297 302 337 356 364 372 386 478 484 499 533 611 695 746 762 773 784 797 802 821 846 981 1471 1584", "structure_Å": "Ru1 0.00 0.00 2.33; F2 -0.87 3.18 3.02; P3 0.28 2.06 2.98; F4 1.54 3.03 2.63; F5 0.55 2.16 4.55; F6 -2.96 -1.37 3.15; P7 -2.04 -0.08 3.23; F8 -3.18 1.01 2.96; F9 -2.07 0.06 4.81; F10 2.06 -2.23 3.57; P11 0.81 -1.32 3.93; F12 1.39 -0.69 5.25; F13 -0.07 -2.45 4.62; H14 -0.22 -2.14 1.82; H15 1.66 -0.03 1.90; Al(s) -0.18 1.77 0.12; Al(s) 1.92 -0.28 0.09; Al(s) -0.18 -2.41 0.17"}}, "notes": ["Whatever has over nine atoms other than H is in a wider cell than the rest. Each energy is taken against its own cell's clean slab."], "run_times": ["a search for a fragment's poses with the learned potential PET-MAD (141 atoms): 1,278 s on 16 vCPUs (Intel Xeon).", "a search for a step's saddles with the learned potential PET-MAD (141 atoms): 1,796 s on 16 vCPUs (AMD EPYC).", "rev-vdW-DF2 search for a saddle and its ends in our DFT code, with the learned potential PET-MAD choosing the steps, 2 runs (141 atoms): 939 to 3,252 s each on 16 vCPUs (AMD EPYC, Intel Xeon).", "rev-vdW-DF2 relaxation of a slab in our DFT code (126 atoms): 84 s on 16 vCPUs (AMD EPYC).", "rev-vdW-DF2 single point on a slab in our DFT code, with a search for lower electronic states, 3 runs (126 to 141 atoms): 52 to 442 s each on 16 vCPUs (AMD EPYC).", "r²SCAN+rVV10 single point on a slab in our DFT code, with a search for lower electronic states, 2 runs (126 to 141 atoms): 317 to 325 s each on 16 vCPUs (AMD EPYC, Intel Xeon).", "optB88-vdW single point on a slab in our DFT code, with a search for lower electronic states, 2 runs (126 to 141 atoms): 91 to 200 s each on 16 vCPUs (AMD EPYC, Intel Xeon).", "RPBE single point on a slab in our DFT code, with a search for lower electronic states, 2 runs (126 to 141 atoms): 63 to 369 s each on 16 vCPUs (AMD EPYC, Intel Xeon).", "searches for saddles and their ends with a learned potential, and not DFT (141 atoms): 9 s on one shared H100.", "rev-vdW-DF2 force constants of an adsorbate by finite differences in our DFT code, 3 runs (141 atoms): 766 to 1,109 s each on 16 vCPUs (AMD EPYC, Intel Xeon)."]}